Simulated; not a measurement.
{"defect": "interstitial C", "place": "5.1 Å into the amorphous Al₂O₃ from interface 2, amorphous In₃GaZn₂O₈ over amorphous Al₂O₃", "stack": "amorphous Al₂O₃ on amorphous In₃GaZn₂O₈", "series": ["interstitial C in a stack of amorphous Al₂O₃ on amorphous In₃GaZn₂O₈, by its depth at interface 2, amorphous In₃GaZn₂O₈ over amorphous Al₂O₃"], "model": "The clean cell has 270 atoms and is 11.0 × 11.0 Å in the plane. It repeats 15 Å of amorphous In₃GaZn₂O₈ and 12 Å of amorphous Al₂O₃, with no vacuum. The periodic stack has 15 Å of amorphous In₃GaZn₂O₈ and 12 Å of amorphous Al₂O₃, with two abrupt interfaces and no hydrogen. Both glasses were melted and quenched together, with walls to keep their cations from mixing, on the learned potential NEP89, and then annealed on the learned potential PET-MAD, while a restraint kept the layers from polarising along the normal. This one was chosen from 8 that r²SCAN relaxed, by their energies, gaps, built-in fields and odd coordinations. It was quenched as InGaZnO₄, and In then replaced half of the Ga, evenly in depth and on the sites with more neighbours. r²SCAN aged it by keeping whichever of 882 local disturbances lowered it, and relaxed its atoms and its period at a fixed area. The glass rearranged on that replacement, with atoms moving by up to 2.1 Å, so a site may have other neighbours than in the InGaZnO₄ stack. It is one model of many possible local structures.", "method": "Plane-wave PAW DFT in our DFT code, with waves that fade out about a cutoff of 510 eV and end at 561, the one k-point (¼, ¼, ¼) and 0.01 eV of Gaussian smearing. The meta-GGA r²SCAN and the screened hybrid HSE06 each relaxed all the atoms, at a fixed lattice. The learned potential PET-MAD, which knows no charge, relaxed 76 starts near this site and proposed 31 forms. Rough neutral single points, and then the relaxed states' orbitals, suggested which charges could be stable with the Fermi level between about -0.2 and 3.9 eV on HSE06's scale below. No charge past ±4 was tried, nor past ±2 in a cell that differs from the clean one only by an O atom or an added H. r²SCAN relaxed the likeliest forms, and some that were built by rule, with the charge +2, +1 or 0. In each charge that it held, it also relaxed any new form among the lowest two that another learned potential found from those forms and 32 or more distortions. That search had two rounds, whose starts and forms are counted together, repeats included. The second had more and other distortions, and handed up to twice as many forms to r²SCAN. HSE06 relaxed the lowest of them and further starts, with the charge +2, +1 or 0. Each charge's lowest state was then solved again, in every functional, with a free spin and a search for lower electronic states. A charge counts only if it stays at the defect. Its periodic images are removed by this study's own solution of Komsa and Pasquarello's model, with a Gaussian charge and a fitted dipole between layers of calculated permittivity, lined up at the far atoms. As a check, HSE06 relaxed each state again in a cell of twice the area, without that search. A layer's band edges are calculated apart, in the same functional on a k-mesh, and lined up by the potential at its inner atoms. They are the bulk material's, and lack a thin layer's confinement, though a monolayer's are those of the lone sheet. A crystal's have r²SCAN's shift from spin–orbit coupling, which nothing else has, and a glass's lie in the tails of its bands. No energy has vibrations or temperature.", "known_errors": "Against 10 measured levels of dangling bonds at Si and SiC under SiO₂, HSE06 was 0.58 eV off on average (28% of the gap). That failed our check, as it did no better between like cases than predicting no change. On Si its +1/0 levels were on average 0.31 eV too low (28%), and its 0/−1 levels 0.13 eV too high (12%). On SiC those of a C adatom over a second-layer C, which may not be the measured centre, were 2.01 eV too high (62%). Against 46 measured levels of main-group defects in bulk crystals, placed in the middle of such stacks' channels, HSE06 gave a value for 43, and was 0.13 eV off on average (7% of the gap). That missed our marks, but beat predicting no change between like cases. Against 24 measured levels of transition metals placed likewise, HSE06 was 0.18 eV off on average (13% of the gap). That passed our check. Against 9 measured levels in insulators, which are less surely assigned, HSE06 gave a value for 7, and was 0.54 eV off on average (8% of the insulator's calculated gap), mostly too low. That missed our marks, but beat predicting no change between like cases. Against 36 measured valence offsets at insulators, HSE06 was 0.73 eV off on average (36% of their size), mostly too low. That missed our marks, but beat predicting no change between like cases. HSE06's isotropic hyperfine couplings were a median of 22% from 9 measured ones. That missed our marks, but beat predicting no change between like cases. A 4×4 k-mesh moved r²SCAN's formation energies of seven defects by up to 0.03 eV (about 1%) in a stack on Si that is 12 Å wide, and a Si vacancy's by 0.18 eV (about 5%) in one of 11 Å. The search for forms had one round unless the method says two, and it can miss a lower one, above all in a glass. After one round, a harder search put some charge over 0.1 eV lower in r²SCAN in 18 of 70 random defects, by 0.55 eV on average (19% of those formation energies) and up to 1.3. After two, a third round did so in 8 of 50 others, by 0.47 eV on average (23% of those formation energies) and up to 1.0. A state with fewer than two unpaired electrons had our DFT code's light search for lower electronic states, and its standard one lowered none of 180 such states. In 139 defects, VASP's r²SCAN levels on the same structures differed by 0.02 eV on average (0.8% of the first layer's HSE06 gap).", "notes": ["In a cell of twice the area, charge +2 and +1 relaxed to other bonds, which is part of its change there.", "The defect may have further levels in its own layer's wider gap, since a charge whose orbital lies in the bands of amorphous In₃GaZn₂O₈ can't be kept on it here.", "At a level outside the gap of amorphous In₃GaZn₂O₈, one of the two charges would in time give its carrier to those bands. It stays at the defect here, since this thin cell's gap is wider or its own atoms hold it."], "conventions": "Edges, levels and orbitals count from each functional's own valence edge of amorphous In₃GaZn₂O₈, where that layer comes nearest to the defect. A formation energy has the Fermi level there, and exchanges atoms with graphite. A solid element has its r²SCAN structure, a dense k-mesh, and no spin unless it's Cr, Mn, Fe, Co or Ni. Atoms keep their numbers in the clean stack. The near atoms' places count from the defect's centre, with z across the layers. Each is at its periodic image nearest that, so a bond may cross the cell's edge. An IAO charge is an atom's charge in our DFT code's intrinsic atomic orbitals. A distortion includes any shift of whole layers against each other, which so small a cell can exaggerate.", "band_edges_eV": {"HSE06": {"amorphous In₃GaZn₂O₈": {"valence": 0.0, "conduction": 2.26}, "amorphous Al₂O₃": {"valence": -0.26, "conduction": 5.18}}, "HISS": {"amorphous In₃GaZn₂O₈": {"valence": 0.0, "conduction": 3.19}, "amorphous Al₂O₃": {"valence": -0.35, "conduction": 6.16}}, "TASK": {"amorphous In₃GaZn₂O₈": {"valence": 0.0, "conduction": 2.07}, "amorphous Al₂O₃": {"valence": -0.38, "conduction": 5.74}}, "r²SCAN": {"amorphous In₃GaZn₂O₈": {"valence": 0.0, "conduction": 1.18}, "amorphous Al₂O₃": {"valence": -0.25, "conduction": 4.12}}}, "lowest held charges as the Fermi level rises through the gap of amorphous In₃GaZn₂O₈": {"HSE06": ["+2"], "HISS": ["+2"], "TASK": ["+2"], "r²SCAN": ["+2"]}, "charge_transition_levels": [{"charges": "+2/+1", "eV": {"HSE06": 3.3, "HISS": 3.79, "TASK": 2.54, "r²SCAN": 2.37}, "against amorphous In₃GaZn₂O₈": {"over the conduction edge": ["HSE06", "HISS", "TASK", "r²SCAN"]}, "in_HSE06": {"both_charges_can_be_the_lowest": false, "mass_weighted_distortion_angstrom_root_u": 6.0, "note": "The two charges differ in their bonds, so the distortion and any relaxation energy include that rebonding, which may have a barrier.", "from the edges of amorphous In₃GaZn₂O₈, eV": {"over_valence": 3.3, "under_conduction": -1.04}, "from the edges of amorphous Al₂O₃, eV": {"over_valence": 3.56, "under_conduction": 1.88}, "at the fixed atoms of charge +1": {"vertical_level_eV": 1.02, "relaxation_energy_eV": 2.29}, "eV in a cell of twice the area": 3.24}}, {"charges": "+2/0", "eV": {"HSE06": 2.98, "HISS": 3.49, "TASK": 2.26, "r²SCAN": 2.11}, "against amorphous In₃GaZn₂O₈": {"over the conduction edge": ["HSE06", "HISS", "TASK", "r²SCAN"]}, "in_HSE06": {"both_charges_can_be_the_lowest": true, "mass_weighted_distortion_angstrom_root_u": 11.5, "note": "The two charges differ in their bonds, so the distortion and any relaxation energy include that rebonding, which may have a barrier.", "from the edges of amorphous In₃GaZn₂O₈, eV": {"over_valence": 2.98, "under_conduction": -0.72}, "from the edges of amorphous Al₂O₃, eV": {"over_valence": 3.24, "under_conduction": 2.2}, "eV in a cell of twice the area": 2.89}}, {"charges": "+1/0", "eV": {"HSE06": 2.67, "HISS": 3.18, "TASK": 1.97, "r²SCAN": 1.86}, "against amorphous In₃GaZn₂O₈": {"over the conduction edge": ["HSE06", "r²SCAN"], "in the gap": ["HISS", "TASK"]}, "in_HSE06": {"both_charges_can_be_the_lowest": false, "mass_weighted_distortion_angstrom_root_u": 9.0, "note": "The two charges differ in their bonds, so the distortion and any relaxation energy include that rebonding, which may have a barrier.", "from the edges of amorphous In₃GaZn₂O₈, eV": {"over_valence": 2.67, "under_conduction": -0.4}, "from the edges of amorphous Al₂O₃, eV": {"over_valence": 2.92, "under_conduction": 2.51}, "at the fixed atoms of charge 0": {"vertical_level_eV": 0.61, "relaxation_energy_eV": 2.06}, "eV in a cell of twice the area": 2.53}}], "U = E(q+1) + E(q−1) − 2E(q), in eV, by q": {"+1": {"HSE06": -0.64, "HISS": -0.61, "TASK": -0.57, "r²SCAN": -0.51}}, "charge_states": [{"charge": "+2", "formation_energy_eV": {"HISS": -2.31}, "in_HSE06": {"net_spin_moment_mu_B": 0, "atoms": [{"atom": "C271", "bonds_angstrom": {"O71": 1.244, "O79": 1.329, "Al161": 2.068}, "bond_angles_degrees": [114.8, 116.8, 126.5], "iao_charge": 0.31}, {"atom": "Zn46", "bonds_angstrom": {"O65": 1.998, "O114": 2.014, "O77": 2.118, "O128": 2.22}, "bond_angles_degrees": [79.2, 82.6, 92.9, 98.7, 121.5, 136.2], "iao_charge": 1.54, "iao_charge_in_the_clean_stack": 1.54}, {"atom": "O136", "bonds_angstrom": {"Al185": 1.733, "Al143": 1.792, "Zn55": 1.948}, "bond_angles_degrees": [116.8, 119.1, 119.2], "iao_charge": -1.02, "iao_charge_in_the_clean_stack": -1.05}, {"atom": "O71", "bonds_angstrom": {"C271": 1.244, "Al145": 1.808}, "bond_angles_degrees": [170.3], "iao_charge": -0.45, "iao_charge_in_the_clean_stack": -0.89}, {"atom": "Al159", "bonds_angstrom": {"O86": 1.767, "O251": 1.78, "O219": 1.788, "O249": 1.816}, "bond_angles_degrees": [95.4, 99.5, 101.6, 102.0, 111.1, 140.2], "iao_charge": 1.35, "iao_charge_in_the_clean_stack": 1.33}, {"atom": "Al161", "bonds_angstrom": {"O217": 1.769, "O244": 1.781, "O255": 1.819, "O73": 2.04, "C271": 2.068}, "iao_charge": 1.23, "iao_charge_in_the_clean_stack": 1.35}, {"atom": "O79", "bonds_angstrom": {"C271": 1.329, "Al154": 1.849, "Al156": 2.193}, "bond_angles_degrees": [96.0, 122.2, 139.9], "iao_charge": -0.53, "iao_charge_in_the_clean_stack": -0.87}, {"atom": "Al174", "bonds_angstrom": {"O196": 1.733, "O270": 1.776, "O217": 1.784, "O98": 1.846}, "bond_angles_degrees": [89.3, 102.5, 111.5, 112.4, 116.0, 119.9], "iao_charge": 1.36, "iao_charge_in_the_clean_stack": 1.34}], "new_bonds_angstrom": {"Zn46–O77": 2.12, "Zn46–O128": 2.22, "O71–C271": 1.24, "O73–Al161": 2.04, "O79–C271": 1.33, "O134–Al171": 2.06, "Al161–C271": 2.07}, "broken_bonds_angstrom": {"Zn46–O136": 3.07, "O71–Al159": 2.96, "O71–Al161": 2.98, "O79–Al161": 2.92, "O79–Al174": 2.43, "O89–Al143": 2.62, "O134–Al179": 2.45, "Al187–O249": 2.57}, "largest_move_of_a_host_atom_angstrom": {"within 5 Å": 1.12, "beyond": 0.84}, "localised_orbitals": [{"eV": 4.46, "spin": "both", "filling": 0.0, "share_on_the_near_atoms": 0.91, "largest_shares": {"C271": 0.5, "O71": 0.18, "O79": 0.1}}], "included_correction_for_periodic_images_eV": 0.26, "near_atoms_angstrom": {"O71": [-0.3, -0.04, -0.95], "C271": [0.32, 0.95, -0.52], "Al159": [0.48, -1.63, 1.43], "O79": [1.28, 1.39, -1.33], "Al145": [-1.07, -1.63, -1.34], "Al161": [-0.26, 2.19, 1.02], "O219": [-0.49, -2.47, 0.19], "O86": [-0.54, -0.68, 2.51], "O255": [-1.92, 1.47, 1.22], "O251": [2.05, -0.8, 1.6], "O244": [1.17, 1.89, 2.04], "Al191": [-2.06, 0.21, 2.46], "O199": [0.36, -2.55, -2.06], "O217": [-0.11, 3.51, -0.15], "Al165": [2.77, 1.12, 1.92], "Al154": [1.15, 1.28, -3.17], "O211": [-2.77, -2.21, -0.79], "O249": [0.81, -3.11, 2.43], "Al156": [3.41, 1.9, -1.29], "Al174": [1.07, 3.81, -1.46], "O73": [-0.85, 3.31, 2.62], "O98": [0.47, 3.24, -3.1], "Al143": [-0.46, -0.72, 4.5], "O196": [2.77, 3.6, -1.15], "Al185": [-3.43, 3.23], "O136": [-1.03, -2.42, 4.61], "O270": [0.7, 5.49, -1.93], "Zn55": [-2.48, -2.86, 5.83], "Zn46": [1.49, -2.76, 6.34], "O114": [1.53, -4.54, 5.41], "O128": [2.94, -1.13, 6.75], "O65": [-0.09, -3.07, 7.52], "O77": [2.81, -3.73, 7.68]}}, "change of HSE06's formation energy in a cell of twice the area, eV": 0.14, "higher_forms_without_the_electronic_search": {"r²SCAN": [{"eV_higher": 0.3, "net_spin_moment_mu_B": 0, "new_bonds_angstrom": {"Zn46–O77": 2.17, "Zn46–O128": 2.26, "O71–C271": 1.28, "O73–Al161": 1.82, "O79–C271": 1.33, "O105–Al153": 1.97, "Al159–C271": 2.32}, "broken_bonds_angstrom": {"In40–O105": 3.14, "Zn46–O136": 3.05, "O71–Al159": 3.0, "O71–Al161": 3.46, "O79–Al161": 3.22, "O79–Al174": 2.77}}, {"eV_higher": 0.36, "net_spin_moment_mu_B": 0, "new_bonds_angstrom": {"Zn46–O77": 2.17, "Zn46–O128": 2.27, "O71–C271": 1.29, "O73–Al161": 1.97, "O79–C271": 1.29, "O134–Al171": 2.07, "Al145–C271": 2.11}, "broken_bonds_angstrom": {"Zn46–O136": 2.95, "O71–Al145": 2.77, "O79–Al156": 2.78, "O79–Al161": 3.08, "O79–Al174": 2.64, "O134–Al179": 2.48}}, {"eV_higher": 0.92, "net_spin_moment_mu_B": 0, "new_bonds_angstrom": {"O71–C271": 1.26, "O105–Al153": 1.98, "O139–Al141": 2.09, "Al145–C271": 1.9, "O219–C271": 1.3}, "broken_bonds_angstrom": {"In40–O105": 3.19, "O71–Al145": 3.13, "Al141–O219": 3.0, "Al150–O219": 2.72, "Al187–O249": 2.89}}, {"eV_higher": 1.08, "net_spin_moment_mu_B": 0, "new_bonds_angstrom": {"O71–C271": 1.32, "O79–C271": 1.28, "O134–Al171": 2.05, "Al154–C271": 2.0}, "broken_bonds_angstrom": {"O71–Al159": 2.97, "O79–Al154": 2.7, "O79–Al174": 2.74, "O134–Al179": 2.55, "Al141–O219": 2.36, "Al187–O249": 2.66}}]}}, {"charge": "+1", "formation_energy_eV": {"HSE06": 2.16, "HISS": 1.48, "r²SCAN": 3.13}, "in_HSE06": {"net_spin_moment_mu_B": 1, "atoms": [{"atom": "C271", "bonds_angstrom": {"O71": 1.329, "O79": 1.439, "Al161": 1.977}, "bond_angles_degrees": [103.7, 105.8, 123.3], "iao_charge": -0.01}, {"atom": "Ga5", "bonds_angstrom": {"O121": 1.843, "O89": 1.845, "O257": 1.886, "O135": 1.899}, "bond_angles_degrees": [94.6, 100.5, 103.6, 109.8, 119.9, 122.1], "iao_charge": 1.08, "iao_charge_in_the_clean_stack": 1.07}, {"atom": "O96", "bonds_angstrom": {"Al143": 1.823, "In19": 2.041, "In9": 2.241}, "bond_angles_degrees": [92.3, 122.1, 128.7], "iao_charge": -0.87, "iao_charge_in_the_clean_stack": -0.83}, {"atom": "Zn46", "bonds_angstrom": {"O114": 2.007, "O65": 2.016, "O77": 2.167, "O128": 2.265, "O92": 2.286}, "iao_charge": 1.54, "iao_charge_in_the_clean_stack": 1.54}, {"atom": "O136", "bonds_angstrom": {"Al185": 1.738, "Al143": 1.778, "Zn55": 1.946}, "bond_angles_degrees": [115.2, 118.0, 122.3], "iao_charge": -1.02, "iao_charge_in_the_clean_stack": -1.05}, {"atom": "O71", "bonds_angstrom": {"C271": 1.329, "Al145": 1.795}, "bond_angles_degrees": [129.9], "iao_charge": -0.55, "iao_charge_in_the_clean_stack": -0.89}, {"atom": "Al159", "bonds_angstrom": {"O219": 1.781, "O251": 1.787, "O86": 1.793, "O249": 1.885}, "bond_angles_degrees": [91.8, 95.3, 96.9, 102.0, 110.1, 146.0], "iao_charge": 1.3, "iao_charge_in_the_clean_stack": 1.33}, {"atom": "Al161", "bonds_angstrom": {"O217": 1.768, "O244": 1.781, "O255": 1.802, "C271": 1.977}, "bond_angles_degrees": [101.2, 102.2, 106.6, 110.7, 111.4, 122.0], "iao_charge": 1.25, "iao_charge_in_the_clean_stack": 1.35}], "new_bonds_angstrom": {"Zn46–O77": 2.17, "Zn46–O128": 2.26, "O71–C271": 1.33, "O79–C271": 1.44, "O134–Al171": 2.21, "Al161–C271": 1.98}, "broken_bonds_angstrom": {"Ga5–O96": 2.61, "Zn46–O136": 3.05, "O71–Al159": 3.23, "O71–Al161": 2.93, "O79–Al161": 2.71, "O79–Al174": 2.43, "O89–Al143": 2.78, "Al141–O219": 2.29, "Al187–O249": 2.56}, "largest_move_of_a_host_atom_angstrom": {"within 5 Å": 1.3, "beyond": 0.81}, "hirshfeld_spins": {"C271": 0.49, "O71": 0.18, "O79": 0.08}, "hyperfine_couplings_MHz": [{"atom": "C271", "isotope": "C-13", "isotropic": 85.3, "principal_values": [18.3, 22.0, 215.5]}, {"atom": "Al161", "isotope": "Al-27", "isotropic": 145.2, "principal_values": [133.4, 135.1, 167.0]}, {"atom": "O71", "isotope": "O-17", "isotropic": -17.4, "principal_values": [-78.6, 12.8, 13.7]}, {"atom": "Al159", "isotope": "Al-27", "isotropic": 28.3, "principal_values": [24.3, 24.4, 36.1]}], "localised_orbitals": [{"eV": 1.93, "spin": "up", "filling": 1.0, "share_on_the_near_atoms": 0.96, "largest_shares": {"C271": 0.48, "O71": 0.2, "O79": 0.1}}, {"eV": 4.85, "spin": "down", "filling": 0.0, "share_on_the_near_atoms": 0.78, "largest_shares": {"C271": 0.36, "O71": 0.12, "Al159": 0.08, "Al161": 0.06}}], "included_correction_for_periodic_images_eV": 0.04, "near_atoms_angstrom": {"C271": [0.48, 0.62, -0.51], "O71": [-0.31, 0.04, -1.4], "Al159": [0.56, -1.46, 1.33], "Al161": [-0.16, 1.93, 0.82], "O79": [1.46, 1.35, -1.26], "Al145": [-1.04, -1.6, -1.4], "O219": [-0.44, -2.35, 0.15], "O86": [-0.49, -0.62, 2.52], "O255": [-1.86, 1.48, 1.21], "O251": [2.16, -0.74, 1.66], "O244": [1.13, 1.89, 2.05], "Al191": [-2.02, 0.24, 2.48], "O199": [0.36, -2.63, -2.1], "Al154": [1.06, 1.16, -3.04], "O217": [-0.09, 3.43, -0.11], "Al165": [2.77, 1.12, 1.96], "O211": [-2.77, -2.21, -0.83], "O249": [0.85, -3.02, 2.34], "Al143": [-0.44, -0.74, 4.49], "Al185": [-0.73, -3.36, 3.13], "O92": [1.38, -1.31, 4.46], "O89": [0.62, 1.8, 4.83], "O136": [-1.02, -2.42, 4.56], "In9": [2.05, 0.4, 5.58], "O96": [-0.05, -0.14, 6.16], "Ga5": [-0.32, 2.46, 6.27], "Zn55": [-2.46, -2.84, 5.8], "Zn46": [1.48, -2.7, 6.28], "O114": [1.56, -4.48, 5.36], "O135": [-0.56, 4.27, 5.74], "O257": [-2.15, 2.13, 6.52], "O128": [2.98, -1.08, 6.76], "In19": [-0.7, -1.1, 7.84], "O65": [-0.08, -3.05, 7.51], "O121": [0.51, 2.6, 7.92], "O77": [2.81, -3.68, 7.67]}}, "change of HSE06's formation energy in a cell of twice the area, eV": 0.07, "higher_forms_without_the_electronic_search": {"HSE06": [{"eV_higher": 0.25, "net_spin_moment_mu_B": 1, "new_bonds_angstrom": {"Zn46–O77": 2.16, "Zn46–O128": 2.22, "O71–C271": 1.21, "O73–Al161": 1.99, "Al159–C271": 2.35, "Al161–C271": 2.17}, "broken_bonds_angstrom": {"Zn46–O136": 3.01, "O71–Al159": 3.04, "O71–Al161": 3.03, "O79–Al161": 3.11, "O89–Al143": 2.66}}], "r²SCAN": [{"eV_higher": 0.17, "net_spin_moment_mu_B": 1, "new_bonds_angstrom": {"Zn46–O77": 2.17, "Zn46–O128": 2.26, "O71–C271": 1.22, "O73–Al161": 2.0, "Al159–C271": 2.37, "Al161–C271": 2.15}, "broken_bonds_angstrom": {"Zn46–O136": 2.96, "O71–Al159": 3.06, "O71–Al161": 3.02, "O79–Al161": 3.09, "O89–Al143": 2.51}}, {"eV_higher": 0.83, "net_spin_moment_mu_B": 1, "new_bonds_angstrom": {"O71–C271": 1.23, "Al145–C271": 2.0}, "broken_bonds_angstrom": {"O71–Al145": 2.75, "Al187–O249": 2.62}}]}}, {"charge": "0", "formation_energy_eV": {"HSE06": 4.83, "HISS": 4.66, "r²SCAN": 4.99}, "in_HSE06": {"net_spin_moment_mu_B": 0, "atoms": [{"atom": "C271", "bonds_angstrom": {"O71": 1.273, "Al161": 1.943, "Al159": 2.027}, "bond_angles_degrees": [111.7, 120.3, 124.6], "iao_charge": -0.19}, {"atom": "Ga5", "bonds_angstrom": {"O121": 1.851, "O89": 1.856, "O257": 1.885, "O135": 1.886}, "bond_angles_degrees": [94.3, 101.4, 105.0, 108.3, 120.7, 121.3], "iao_charge": 1.08, "iao_charge_in_the_clean_stack": 1.07}, {"atom": "O96", "bonds_angstrom": {"Al143": 1.818, "In19": 2.032, "In9": 2.258}, "bond_angles_degrees": [93.0, 124.4, 129.7], "iao_charge": -0.88, "iao_charge_in_the_clean_stack": -0.83}, {"atom": "O71", "bonds_angstrom": {"C271": 1.273, "Al145": 1.786}, "bond_angles_degrees": [113.3], "iao_charge": -0.43, "iao_charge_in_the_clean_stack": -0.89}, {"atom": "Al159", "bonds_angstrom": {"O86": 1.851, "O251": 1.854, "O249": 1.918, "O219": 1.959, "C271": 2.027}, "iao_charge": 1.18, "iao_charge_in_the_clean_stack": 1.33}, {"atom": "Al161", "bonds_angstrom": {"O217": 1.739, "O244": 1.795, "O255": 1.883, "C271": 1.943}, "bond_angles_degrees": [89.4, 105.0, 105.0, 111.1, 111.3, 132.2], "iao_charge": 1.26, "iao_charge_in_the_clean_stack": 1.35}, {"atom": "O79", "bonds_angstrom": {"Al154": 1.771, "Al156": 1.838, "Al174": 1.947}, "bond_angles_degrees": [94.5, 97.9, 110.3], "iao_charge": -0.9, "iao_charge_in_the_clean_stack": -0.87}, {"atom": "O89", "bonds_angstrom": {"Al160": 1.737, "Ga5": 1.856, "In9": 2.163}, "bond_angles_degrees": [106.8, 111.9, 135.5], "iao_charge": -0.83, "iao_charge_in_the_clean_stack": -0.82}], "new_bonds_angstrom": {"O71–C271": 1.27, "Al159–C271": 2.03, "Al161–C271": 1.94}, "broken_bonds_angstrom": {"Ga5–O96": 2.66, "O71–Al159": 2.94, "O71–Al161": 2.69, "O79–Al161": 2.54, "O89–Al143": 2.7, "Al187–O249": 2.56}, "largest_move_of_a_host_atom_angstrom": {"within 5 Å": 1.04, "beyond": 0.46}, "localised_orbitals": [{"eV": 1.47, "spin": "both", "filling": 1.0, "share_on_the_near_atoms": 0.97, "largest_shares": {"C271": 0.42, "O71": 0.21, "Al161": 0.09, "Al159": 0.09}}, {"eV": 4.74, "spin": "both", "filling": 0.0, "share_on_the_near_atoms": 0.88, "largest_shares": {"C271": 0.51, "O71": 0.17}}], "included_correction_for_periodic_images_eV": -0.01, "near_atoms_angstrom": {"C271": [0.0, 0.0, 0.0], "O71": [-0.66, -0.14, -1.08], "Al161": [-0.06, 1.83, 0.65], "Al159": [0.49, -1.52, 1.25], "Al145": [-1.83, -1.41], "O79": [1.5, 1.7, -1.35], "O255": [-1.81, 1.53, 1.28], "O86": [-0.54, -0.77, 2.6], "O219": [-0.6, -2.72, 0.15], "O251": [2.13, -0.77, 1.69], "O244": [1.12, 1.88, 2.01], "Al191": [-1.99, 0.25, 2.49], "O217": [-0.13, 3.36, -0.17], "O199": [0.37, -2.66, -2.05], "Al154": [1.13, 1.28, -3.03], "Al165": [2.74, 1.07, 1.98], "O211": [-2.84, -2.3, -0.82], "O249": [0.84, -3.06, 2.34], "Al156": [3.32, 1.92], "Al174": [1.12, 3.6, -1.46], "Al160": [0.49, 2.74, 3.41], "Al143": [-0.44, -0.74, 4.51], "O89": [0.61, 1.73, 4.82], "In9": [2.08, 0.37, 5.62], "O96": [-0.03, -0.19, 6.19], "Ga5": [-0.3, 2.46, 6.26], "O257": [-2.14, 2.14, 6.52], "O135": [-0.54, 4.28, 5.83], "In19": [-0.73, -1.06, 7.89], "O121": [0.51, 2.58, 7.92]}}, "change of HSE06's formation energy in a cell of twice the area, eV": -0.06, "higher_forms_without_the_electronic_search": {"r²SCAN": [{"eV_higher": 0.25, "net_spin_moment_mu_B": 0, "new_bonds_angstrom": {"O71–C271": 1.33, "Al145–C271": 1.98, "Al161–C271": 1.99}, "broken_bonds_angstrom": {"O71–Al145": 2.62, "Al187–O249": 2.57}}]}}], "agreement_of_the_functionals": {"formation_energies_of_one_sign": "2 of 3"}, "run_times": ["r²SCAN relaxation in our DFT code (270 atoms): 64 s on 16 vCPUs (AMD EPYC).", "search of the defect's forms with the learned potential PET-MAD, 2 runs (271 atoms): 658 to 814 s each on 16 vCPUs (AMD EPYC).", "r²SCAN single point with a search for lower states in our DFT code (270 atoms): 129 s on 16 vCPUs (AMD EPYC).", "r²SCAN rough single points on the proposed forms in our DFT code, 8 runs (271 atoms): 120 to 324 s each on 16 vCPUs (AMD EPYC 9755, Intel Xeon 6975P-C, Intel Xeon Platinum 8259CL, Intel Xeon Platinum 8488C).", "r²SCAN relaxation in our DFT code, 23 runs (270 to 271 atoms): 12 to 58 s each on one H100.", "relaxations with a learned potential, and not DFT, 6 runs (271 atoms): 12 to 22 s each on one shared H100.", "r²SCAN single point with a search for lower states in our DFT code, 4 runs (271 atoms): 13 to 17 s each on one H100.", "HSE06 relaxation in our DFT code, 2 runs (270 to 540 atoms): 25 to 32 s each on one H200.", "HSE06 single point with a search for lower states in our DFT code (270 atoms): 598 s on 32 vCPUs (AMD EPYC).", "HSE06 relaxation in our DFT code, 7 runs (271 to 541 atoms): 20 to 122 s each on one H100.", "HSE06 single point with a search for lower states in our DFT code, 5 runs (271 atoms): 37 to 108 s each on one H100.", "HISS single point with a search for lower states in our DFT code, 3 runs (271 atoms): 52 to 64 s each on one H100.", "HISS single point with a search for lower states in our DFT code (270 atoms): 909 s on 32 vCPUs (Intel Xeon).", "TASK single point with a search for lower states in our DFT code, 3 runs (271 atoms): 13 to 17 s each on one H100.", "TASK single point with a search for lower states in our DFT code (270 atoms): 136 s on 16 vCPUs (AMD EPYC)."]}